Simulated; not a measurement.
{"material": "amorphous SiO₂/largely crystalline HfO₂ with an oxide layer of 50% Cs and 50% Hg", "family": "dipole layers between amorphous silica and largely crystalline hafnia", "design": {"dopant": "Hg", "codopant": "Cs", "share": 50}, "added_cations_1e14_per_cm2": {"Cs": 3.63, "Hg": 3.63}, "method": "Learned potentials made this structure. NEP89 quenched the two films, and PET-MAD relaxed them, and then, with every mass set to 25 u, melted the middle of the stack at 5000 K, held it at 3200 K for 4.5 ps, cooled it to 1400 K in 9 ps and then to 100 K, and relaxed it. r²SCAN at 500 eV (PAW, Γ point, dipole correction) then relaxed it for up to 12 steps, towards 0.12 eV/Å. Atoms tagged 0 stayed where the potentials put them, and those tagged 2 moved as one body. The undoped stacks' and crystalline oxides' values were calculated beforehand in the DFT code, with the same PAW files. A threshold shift is the vacuum step of a blank, which is the same stack with a layer of HfO₂, less this stack's.", "check_against_measurements": "This method missed its check: for six elements, differences between mean shifts were 0.32 V off, where 0.25 was allowed and predicting no change gives 0.44. That supports a large change's direction, and not its size. The other quantities are unchecked. No measured shift was compared for Cs. No measured shift was compared for Hg.", "limits": "There is no silicon channel, gate metal or fixed charge, and the layer was put at the interface by hand. The potentials have no explicit long-range electrostatics. PET-MAD's energies favour large dipoles more than r²SCAN's do, so it probably exaggerates differences between layers. The slab's free faces can set its gap. The melt's height is fixed by an assumed volume for each oxide, which the added thickness mostly repeats.", "note": "This is one small glass. Its step scatters from glass to glass by 0.6 to 1.2 V, depending on the layer, so only the mean of many is a prediction. A state's shares are as the DFT code divides it among the atoms, and another division would give other shares.", "zero_of_the_shifts": "The blank only adds HfO₂ to HfO₂, which should shift nothing, yet its vacuum step lies 0.26 ± 0.05 V from that of the stack with no layer, for an unknown cause. So the zero of these shifts is unsure by about that much, and those from the blank were mostly more negative than the measured ones.", "threshold_shift_of_all_cells_V": {"mean": -1.656, "standard_error": 0.107, "cells": 99, "mean_from_the_stack_with_no_layer": -1.392}, "r2SCAN": {"vacuum_step_hafnia_less_silica_eV": 0.597, "slab_gap_eV": 0.685, "highest_filled_state_shares": {"O": 0.94, "Si": 0.0, "Hf": 0.05, "Cs": 0.0, "Hg": 0.0}, "lowest_empty_state_shares": {"O": 0.47, "Si": 0.03, "Hf": 0.01, "Cs": 0.01, "Hg": 0.48}, "threshold_shift_V": -2.278, "largest_force_left_eV_per_angstrom": 2.446, "dopants": {"Cs": {"effective_coordination_number": 5.45, "oxygen_bond_angstrom": 3.061, "share_of_its_oxygens_on_Si": 0.78, "share_of_its_oxygens_on_Hf": 0.3}, "Hg": {"effective_coordination_number": 2.21, "oxygen_bond_angstrom": 2.024, "share_of_its_oxygens_on_Si": 0.67, "share_of_its_oxygens_on_Hf": 0.33}}, "Si_O_Si_bridges": 42, "oxygens_on_one_Si": 12, "O_O_bonds": 0}, "structure_from_the_learned_potentials": {"cell_angstrom": [10.5, 10.5, 30.0], "elements": "O O Si O O Si O Si Si O O O Si O O O O O O O O O O Si O O O O O Si Si O Si Si O O O O Si O O O O Si Si O Si Si Si O O Si Si O Si O O O Si O O O Si O Si O O Si O O O Si O O Hf O O O Hf O Hf O O O O O O Hf O O Hf O O O O O Hf O Hf O Hf O Hf O Hf Hf O Hf Hf Hf O Hf O O Hf O O Hf O Hf O Hf O O O O O O O O Hf Hf O Hf O O O O Hf O Hf O O O Cs Hg O Hg O Cs Cs O Cs O Hg O O Hg", "tags": "10111001000001111011110001100110010111100010001010000010110100100001101012122121121112211211112112221122221222212121212211221221111211122221121211111111111111", "positions_angstrom": [[6.561, 6.607, 11.052], [4.267, 9.809, 8.852], [2.537, 0.8, 12.188], [3.331, 3.672, 18.91], [1.054, 1.255, 12.754], [1.011, 0.326, 6.805], [6.202, 9.382, 6.931], [0.287, 1.98, 14.026], [4.406, 6.244, 7.273], [1.91, 1.123, 5.703], [3.037, 5.492, 7.664], [6.726, 3.792, 5.244], [10.164, 8.204, 6.692], [0.963, 6.229, 10.089], [1.701, 1.174, 17.64], [2.594, 9.673, 12.637], [3.543, 2.632, 16.506], [7.624, 4.59, 7.662], [2.387, 8.657, 10.234], [9.654, 0.887, 14.538], [3.76, 1.613, 12.707], [2.513, 0.714, 10.502], [8.337, 10.475, 7.922], [10.288, 6.881, 9.233], [7.386, 8.302, 8.97], [1.725, 3.867, 9.354], [10.203, 3.389, 13.628], [5.408, 3.419, 7.525], [9.9, 5.67, 8.227], [2.992, 8.368, 11.743], [6.012, 7.727, 12.2], [10.489, 1.35, 7.51], [3.357, 1.663, 6.23], [0.798, 4.619, 10.462], [8.288, 2.269, 6.59], [9.737, 4.143, 10.487], [2.416, 7.035, 12.405], [1.568, 4.574, 11.883], [7.626, 7.686, 10.423], [9.252, 4.658, 5.74], [2.946, 2.609, 7.511], [0.332, 9.541, 6.079], [4.606, 8.309, 11.618], [2.288, 4.052, 7.839], [7.985, 3.82, 6.272], [8.599, 2.178, 9.226], [8.324, 3.229, 10.464], [4.647, 9.438, 7.311], [2.734, 10.036, 9.417], [0.233, 6.815, 6.057], [1.908, 10.267, 8.029], [6.268, 4.406, 8.515], [8.918, 1.454, 7.828], [4.84, 5.424, 5.908], [4.391, 3.052, 17.805], [10.433, 8.205, 8.306], [7.26, 8.764, 11.628], [6.838, 3.954, 9.945], [7.622, 9.087, 7.585], [9.161, 7.205, 10.376], [4.16, 0.255, 6.458], [5.475, 5.844, 8.482], [1.888, 2.492, 16.69], [4.175, 7.852, 7.064], [10.364, 5.351, 6.695], [8.543, 8.26, 6.532], [1.026, 4.237, 6.838], [1.524, 5.76, 13.028], [0.102, 6.317, 13.462], [4.233, 2.712, 5.314], [7.946, 2.649, 11.858], [5.255, 3.833, 5.929], [1.316, 7.706, 17.136], [6.744, 0.745, 24.696], [9.016, 2.516, 20.668], [6.747, 4.245, 24.706], [1.493, 0.743, 24.697], [10.367, 0.635, 21.139], [2.789, 9.486, 24.328], [6.407, 7.671, 16.986], [9.091, 6.024, 20.606], [9.514, 2.493, 22.937], [7.747, 9.481, 18.943], [1.371, 2.111, 15.228], [7.946, 0.721, 20.755], [9.186, 7.745, 24.749], [6.792, 5.992, 22.744], [6.615, 4.464, 19.353], [5.245, 4.145, 21.005], [6.789, 9.495, 22.739], [3.858, 5.845, 20.723], [2.643, 0.958, 20.603], [4.346, 7.759, 21.256], [10.418, 5.901, 19.063], [6.793, 2.502, 22.742], [2.36, 6.254, 19.521], [1.25, 4.337, 19.412], [1.541, 5.989, 22.744], [2.791, 2.489, 24.33], [6.745, 7.746, 24.698], [8.956, 9.436, 20.62], [8.008, 4.324, 20.911], [8.04, 9.492, 24.323], [4.261, 9.488, 22.937], [0.127, 0.743, 23.223], [8.041, 2.491, 24.327], [7.814, 5.963, 18.892], [8.041, 5.992, 24.329], [2.79, 5.987, 24.332], [0.126, 7.742, 23.223], [3.934, 7.739, 24.754], [6.594, 0.68, 19.152], [3.939, 4.238, 24.756], [0.109, 2.473, 19.396], [5.375, 7.74, 23.227], [10.413, 7.728, 21.047], [4.264, 5.99, 22.944], [1.06, 0.557, 19.419], [1.493, 7.739, 24.699], [0.13, 4.242, 23.227], [2.641, 4.139, 21.082], [3.897, 9.639, 20.669], [9.186, 0.74, 24.748], [9.512, 9.493, 22.931], [5.663, 3.984, 17.6], [3.934, 0.734, 24.75], [1.544, 2.499, 22.743], [6.725, 0.819, 17.149], [10.447, 4.321, 21.109], [5.153, 0.797, 21.12], [6.592, 7.757, 18.887], [5.38, 4.242, 23.231], [2.328, 9.213, 19.509], [3.856, 2.541, 20.671], [4.819, 1.832, 18.846], [4.266, 2.492, 22.943], [1.539, 9.49, 22.74], [9.189, 4.24, 24.75], [5.375, 0.74, 23.224], [7.87, 7.699, 20.731], [0.998, 7.721, 19.049], [1.496, 4.242, 24.705], [5.223, 9.409, 19.215], [9.514, 5.992, 22.94], [10.032, 9.0, 12.9], [1.782, 6.314, 15.824], [1.261, 3.834, 17.361], [8.308, 0.952, 16.008], [5.976, 7.395, 13.718], [4.026, 9.593, 16.128], [4.806, 4.282, 12.573], [10.305, 9.479, 19.06], [6.403, 0.728, 12.953], [7.56, 2.59, 19.18], [7.314, 6.391, 15.594], [5.307, 6.162, 19.399], [2.404, 5.19, 14.29], [8.951, 4.84, 14.387]]}, "structure_after_r2SCAN": {"cell_angstrom": [10.5, 10.5, 30.0], "elements": "O O Si O O Si O Si Si O O O Si O O O O O O O O O O Si O O O O O Si Si O Si Si O O O O Si O O O O Si Si O Si Si Si O O Si Si O Si O O O Si O O O Si O Si O O Si O O O Si O O Hf O O O Hf O Hf O O O O O O Hf O O Hf O O O O O Hf O Hf O Hf O Hf O Hf Hf O Hf Hf Hf O Hf O O Hf O O Hf O Hf O Hf O O O O O O O O Hf Hf O Hf O O O O Hf O Hf O O O Cs Hg O Hg O Cs Cs O Cs O Hg O O Hg", "tags": "10111001000001111011110001100110010111100010001010000010110100100001101012122121121112211211112112221122221222212121212211221221111211122221121211111111111111", "positions_angstrom": [[6.677, 6.42, 10.836], [4.267, 9.809, 8.852], [3.028, 0.712, 12.099], [4.814, 4.06, 18.45], [1.734, 1.435, 12.749], [1.011, 0.326, 6.805], [6.202, 9.382, 6.931], [1.235, 1.99, 14.185], [4.406, 6.244, 7.273], [1.91, 1.123, 5.703], [3.037, 5.492, 7.664], [6.726, 3.792, 5.244], [10.164, 8.204, 6.692], [1.008, 6.233, 10.027], [3.237, 1.545, 17.252], [2.887, 9.607, 12.573], [4.94, 3.042, 16.003], [7.624, 4.59, 7.662], [2.442, 8.615, 10.201], [11.221, 0.672, 14.888], [4.437, 1.232, 12.462], [2.651, 0.694, 10.478], [8.337, 10.475, 7.922], [10.288, 6.881, 9.233], [7.386, 8.302, 8.97], [1.755, 3.849, 9.363], [10.664, 3.078, 14.055], [5.408, 3.419, 7.525], [9.9, 5.67, 8.227], [2.98, 8.249, 11.71], [6.044, 7.301, 12.098], [10.489, 1.35, 7.51], [3.357, 1.663, 6.23], [0.817, 4.642, 10.406], [8.288, 2.269, 6.59], [9.736, 4.217, 10.378], [1.977, 7.178, 12.376], [1.441, 4.586, 11.888], [7.66, 7.658, 10.403], [9.252, 4.658, 5.74], [2.946, 2.609, 7.511], [0.332, 9.541, 6.079], [4.522, 7.683, 11.731], [2.288, 4.052, 7.839], [7.985, 3.82, 6.272], [8.599, 2.178, 9.226], [8.34, 3.308, 10.387], [4.647, 9.438, 7.311], [2.754, 10.018, 9.399], [0.233, 6.815, 6.057], [1.908, 10.267, 8.029], [6.268, 4.406, 8.515], [8.918, 1.454, 7.828], [4.84, 5.424, 5.908], [5.833, 3.416, 17.328], [10.433, 8.205, 8.306], [7.158, 8.54, 11.734], [6.831, 3.892, 9.93], [7.622, 9.087, 7.585], [9.217, 7.255, 10.408], [4.16, 0.255, 6.458], [5.475, 5.844, 8.482], [3.283, 2.877, 16.326], [4.175, 7.852, 7.064], [10.364, 5.351, 6.695], [8.543, 8.26, 6.532], [1.026, 4.237, 6.838], [1.388, 5.769, 13.031], [-0.141, 6.136, 13.478], [4.233, 2.712, 5.314], [8.128, 2.994, 11.96], [5.255, 3.833, 5.929], [2.796, 8.105, 16.779], [8.353, 1.076, 24.239], [10.503, 2.825, 20.24], [8.356, 4.575, 24.249], [3.102, 1.074, 24.239], [11.871, 0.974, 20.696], [4.397, 9.816, 23.87], [8.123, 7.917, 16.435], [10.592, 6.332, 20.186], [11.123, 2.824, 22.48], [9.234, 9.843, 18.471], [2.53, 2.543, 14.922], [9.44, 1.048, 20.329], [10.795, 8.076, 24.291], [8.401, 6.322, 22.287], [8.123, 4.759, 18.87], [6.778, 4.474, 20.515], [8.398, 9.826, 22.282], [5.396, 6.188, 20.284], [4.166, 1.298, 20.156], [5.822, 8.079, 20.824], [11.917, 6.255, 18.628], [8.402, 2.832, 22.285], [3.864, 6.608, 19.109], [2.753, 4.712, 19.016], [3.15, 6.32, 22.287], [4.4, 2.82, 23.873], [8.354, 8.077, 24.24], [10.454, 9.798, 20.199], [9.5, 4.632, 20.414], [9.649, 9.822, 23.865], [5.87, 9.818, 22.48], [1.736, 1.074, 22.765], [9.65, 2.822, 23.869], [9.326, 6.265, 18.43], [9.65, 6.322, 23.872], [4.399, 6.317, 23.874], [1.735, 8.072, 22.766], [5.543, 8.07, 24.297], [7.994, 0.998, 18.794], [5.548, 4.568, 24.299], [1.603, 2.81, 18.977], [6.984, 8.07, 22.769], [11.915, 8.063, 20.6], [5.872, 6.32, 22.486], [2.562, 0.913, 19.027], [3.102, 8.069, 24.242], [1.739, 4.573, 22.77], [4.158, 4.494, 20.643], [5.395, 9.952, 20.279], [10.794, 1.07, 24.29], [11.121, 9.824, 22.474], [7.109, 4.346, 17.041], [5.542, 1.064, 24.292], [3.152, 2.83, 22.286], [7.825, 0.97, 16.753], [11.955, 4.674, 20.661], [6.686, 1.117, 20.632], [8.178, 8.065, 18.466], [6.989, 4.572, 22.773], [3.84, 9.562, 19.065], [5.349, 2.899, 20.254], [6.278, 2.229, 18.393], [5.875, 2.822, 22.486], [3.148, 9.821, 22.283], [10.798, 4.571, 24.293], [6.984, 1.07, 22.767], [9.355, 8.035, 20.231], [2.494, 8.079, 18.722], [3.105, 4.572, 24.248], [6.719, 9.662, 18.823], [11.122, 6.323, 22.483], [10.295, 9.175, 13.129], [2.713, 6.602, 15.646], [2.712, 4.241, 16.972], [9.595, 0.876, 15.981], [6.147, 6.551, 13.527], [5.168, 9.924, 16.183], [4.66, 3.967, 12.573], [11.805, 9.843, 18.648], [6.931, 0.879, 13.386], [9.022, 2.874, 18.698], [7.74, 6.652, 14.944], [6.837, 6.517, 18.918], [2.424, 5.273, 14.153], [9.126, 4.385, 13.321]]}, "run_times": ["melt and quench of 2 cells with the learned potential PET-MAD, 64 runs (158 atoms): 2,548 to 8,130 s each on 4 vCPUs (AMD EPYC, Intel Xeon).", "r²SCAN relaxation, 119 runs (158 atoms): 164 to 1,508 s each on 16 vCPUs (AMD EPYC, Intel Xeon).", "HSE06 single point, 3 runs (158 atoms): 474 to 675 s each on 16 vCPUs (AMD EPYC)."]}